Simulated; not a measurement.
{"formula": "La2PdCu6Al3", "space_group": "P2/m", "property": "relaxed structure and formation energy", "method": {"name": "r²SCAN", "program": "dft", "known_error": "On alloys and other crystals with few anions or none in our tests, it missed measured formation enthalpies by 0.05 eV per atom and volumes by 1.5% on average. Its competing phases and elements may have used any of our builds. Put on one zero, their energies agreed within 0.13 meV per atom in nine of ten, but about one magnetic run in fifty ended in another state."}, "notes": ["A learned potential took the relaxation's first steps, and DFT finished it. No distortion of lower symmetry was looked for, except any that an order of spins or orbitals brings, so the crystal may be unstable against one.", "The hull is built from a list of measured and predicted phases of these elements, in the same method. Most of those were relaxed by a learned potential and then loosely by DFT, which in a few left the potential's cell as it was.", "In our tests the cohesive energies of 22 transition metals missed by 0.4 eV per atom on average, and a compound carries its elements' errors in proportion.", "The states at the Fermi level are averaged over about 0.1 eV.", "A label such as Cu1 counts that element's sites, in the structure's order.", "The formation energy is relative to double hcp La, fcc Pd (ferromagnetic in r²SCAN, unlike the real metal; the moments lower that metal by about 10 meV per Pd atom), fcc Cu and fcc Al.", "Our list of phases has no other structure of this formula, so none was compared."], "structure": {"cell": {"a": 5.343, "b": 4.172, "c": 9.016, "beta": 90.98}, "sites": [["La", "2m", 0.2296, 0, 0.2454], ["Pd", "1b", 0, 0.5, 0], ["Cu", "1e", 0.5, 0.5, 0], ["Cu", "1h", 0.5, 0.5, 0.5], ["Cu", "2m", 0.2657, 0, 0.5845], ["Cu", "2m", 0.2843, 0, 0.9097], ["Al", "1f", 0, 0.5, 0.5], ["Al", "2n", 0.2694, 0.5, 0.7524]], "relaxed_in": "r²SCAN", "before_relaxation": {"source": "a calculated one, made by putting other elements into a structure from the Materials Project or the Crystallography Open Database and relaxing it with the learned potential PET-OMat", "space_group": "P2/m", "cell": {"a": 5.359, "b": 4.184, "c": 9.093, "beta": 90.87}, "sites": [["La", "2m", 0.231, 0, 0.2472], ["Pd", "1b", 0, 0.5, 0], ["Cu", "1e", 0.5, 0.5, 0], ["Cu", "1h", 0.5, 0.5, 0.5], ["Cu", "2m", 0.2623, 0, 0.5838], ["Cu", "2m", 0.2807, 0, 0.9106], ["Al", "1f", 0, 0.5, 0.5], ["Al", "2n", 0.2679, 0.5, 0.7531]]}}, "values": {"formation_energy_eV_per_atom": -0.421, "energy_above_hull_meV_per_atom": 11, "cohesive_energy_eV_per_atom": 4.26, "band_gap_eV": 0.0, "states_at_fermi_level_per_eV_per_atom": 0.47, "unenhanced_sommerfeld_coefficient_mJ_per_K2_per_mol_of_atoms": 1.1, "density_g_per_cm3": 7.0, "volume_Å3_per_atom": 16.74, "magnetic_order": "none", "dimensions_of_bonding": 3, "is_polar": false, "nearest_neighbours_Å": {"Cu–Cu": 2.51, "Cu–Al": 2.52, "Pd–Cu": 2.67, "La–Cu": 2.97}, "neighbours": {"La": "10 Cu at 2.97 to 3.41 Å, 2 Pd at 3.26 Å and 6 Al (2 at 3.35 and 4 at 3.39 Å)", "Pd": "6 Cu (2 at 2.67 and 4 at 2.71 Å), 2 Al at 2.68 Å and 4 La at 3.26 Å [distorted icosahedron]", "Cu1": "4 Cu at 2.51 Å, 2 Al at 2.53 Å, 2 Pd at 2.67 Å and 4 La at 3.38 Å [icosahedron]", "Cu2": "4 Cu at 2.56 Å, 4 Al (2 at 2.61 and 2 at 2.67 Å) and 4 La at 3.41 Å [icosahedron]", "Cu3": "5 Cu (2 at 2.56 and 3 at 2.93 to 3.20 Å), 4 Al (2 at 2.58 and 2 at 2.63 Å) and 3 La (1 at 3.06 and 2 at 3.08 Å)", "Cu4": "4 Cu (2 at 2.51, 1 at 2.80 and 1 at 2.93 Å), 2 Al at 2.52 Å, 2 Pd at 2.71 Å and 3 La (1 at 2.97, 1 at 3.05 and 1 at 3.06 Å)", "Al1": "6 Cu (4 at 2.63 and 2 at 2.67 Å), 2 Al at 2.67 Å and 4 La at 3.35 Å [icosahedron]", "Al2": "6 Cu at 2.52 to 2.61 Å, 1 Al at 2.67 Å, 1 Pd at 2.68 Å and 4 La at 3.39 Å [icosahedron]"}, "lowest_mixture_of_other_formulas": [{"formula": "LaCu4Al", "space_group": "Cmmm", "share_of_atoms": 0.422, "formation_energy_eV_per_atom": -0.276, "structure_is_from": "the Materials Project"}, {"formula": "LaCu9Al4", "space_group": "I4/mcm", "share_of_atoms": 0.255, "formation_energy_eV_per_atom": -0.324, "structure_is_by_analogy": true}, {"formula": "La3Pd4Al4", "space_group": "Immm", "share_of_atoms": 0.229, "formation_energy_eV_per_atom": -0.875, "structure_is_from": "Alexandria"}, {"formula": "La2Cu7Al3", "space_group": "P2/m", "share_of_atoms": 0.094, "formation_energy_eV_per_atom": -0.338, "structure_is_from": "the Materials Project"}], "energy_above_that_mixture_meV_per_atom": 11}, "notes_on_the_results": {"notes": ["No lower state came from starting with parallel spins."]}, "run_times": {"relaxation_and_ground_state": ["The learned potential PET-MAD, first guess at the structure, which DFT may not use (12 atoms): 9 s on 4 vCPUs (AMD EPYC).", "r²SCAN single point, 2 runs (12 atoms): 16 s (168 k-points, light settings) and 23 s (48 k-points, spin-polarised) on 4 vCPUs (AMD EPYC).", "r²SCAN single point, 3 runs (12 atoms): from 12 s (168 k-points, spin-polarised, light settings) to 16 s (448 k-points) on 16 vCPUs, summing to 40 s.", "r²SCAN relaxation, 2 runs (12 atoms): 11 s (180 k-points, 5 steps) and 26 s (448 k-points, 4 steps) on 16 vCPUs (AMD EPYC).", "r²SCAN single point with band energies (12 atoms, 252 k-points, bands at 312 k-points): 18 s on 16 vCPUs (AMD EPYC).", "Together these used 29 vCPU-minutes."]}}